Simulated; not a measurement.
{"material": "Pt on CdZnTe₂(110)", "family": "semiconductors under one contact", "design": {"semiconductor": "CdZnTe2", "face": "(110)", "contact": "Pt"}, "name": "Pt on CdZnTe₂(110)", "semiconductor": "CdZnTe2", "semiconductor_face": "(110)", "contact": "Pt", "contact_structure": "fcc", "contact_space_group": "Fm-3m", "spin": "none, so any magnetic order is left out", "terminating_element": null, "segregated_element": null, "method": "Periodic cells of alternating semiconductor and contact, each with two interfaces and its own orientation of the contact, which takes the strain. The learned potential PET-MAD chose each cell's endings and arrangement. Our DFT code then relaxed all but the semiconductor's middle in r²SCAN (PAW, 480 eV). A barrier joins r²SCAN's Fermi level to the bulk's HSE06 band edges through the electrostatic potential in that middle, with spin–orbit coupling in the valence edge. It and the interface energy are means of the cell's two interfaces. The interface energy is against the bulk semiconductor and the strained contact, whose strain energy is the learned potential's, at the chemical potentials given, which are in the middle of any range that is left free, and against the pure element for any added atoms. That with no reservoir has each cell at the potentials that favour it least, of those that the two crystals allow with the difference between the two mixed elements held as given. A relaxation has settled once its forces are under 0.12 eV/Å and the next step promises under 0.03 eV, or once they are under 0.35 eV/Å and two steps have gained under 0.03 eV.", "check_against_measurements": {"summary": "The calculated electron barriers were compared with 84 published values, for cleanly laid metals and a few silicides on 16 semiconductors, and their difference between two semiconductors under one contact was 0.42 eV off (root mean square), or 0.38 eV without two partly finished cases. Diamond, SiC, GaN and ZnO were then set aside, as their barriers had been 0.6 to 1.2 eV off in separate checks of changing the contact, and on the other eleven it was 0.30 eV off, against 0.58 eV for predicting none, with barriers that were 0.16 eV too low on average, and nearly 0.4 eV on ZnS, ZnTe and CdTe. The difference between two contacts on one III–V crystal was worse than predicting none, and so was that between two nitrides or other such compounds on Si or Ge. On Ge, counting a later comparison, six of the seven contacts that were calculated under 0.35 eV measure 0.49 to 0.60. The ordered alloys, InAs, GaSb, AlSb, AlP, BP, BAs, BeTe, CdSe, the polar faces of CdS, compound contacts on any of these but Si and Ge, hole barriers, interface energies and the effect of changing the face are unchecked.", "properties": {"electron barrier": {"bar": "missed, with an error in a change of 0.42 eV, against a bar of 0.40 and 1.50 for predicting no change, once two partly finished cases are counted", "least_change_taken_as_resolved": "0.45 eV"}}, "failed": {"a barrier's change between two contacts on one III–V crystal": "an error in a change of 0.22 eV, against a bar of 0.40 and 0.17 for predicting no change", "a barrier's change between two nitrides or other such compounds on Si or Ge": "an error in a change of 0.36 eV, against a bar of 0.40 and 0.26 for predicting no change"}}, "notes": ["every interface is clean and at 0 K; the search lets the outer 3 to 4 Å of each crystal mix, which for a reactive metal can take up most or all of the contact, as that may be only 11 Å thick", "the search is short and can miss the lowest arrangement, and the barriers have no image lowering or band bending", "the k-mesh is shifted to leave out the zone's centre, so states at a band's very edge aren't sampled; a negative barrier means that the Fermi level lies in the band, and its size is rough", "VASP supplied the band edges' small steps from the k-mesh to the true extrema, and the spin–orbit shift", "the two mixed elements' chemical potentials differ as the energies of formation of CdTe and ZnTe do, or as nearly as the contact allows", "CdZnTe₂ is an ordered crystal, which stands for the alloy with equal parts", "a parent compound's calculated gap is 0.2 to 0.4 eV too narrow, so this crystal's is probably narrower than the real alloy's"], "caution": "Some of these results are doubtful; see the notes after them.", "electron_barrier_eV": 0.68, "hole_barrier_eV": 0.8, "hse06_band_gap_eV": 1.48, "interface_energy_J_per_m2": 0.4, "interface_energy_with_no_reservoir_J_per_m2": 0.44, "values_are": "means over the cells", "cells_without_a_result": 0, "barrier_standard_error_eV": 0.14, "barrier_standard_error_is": "from the difference between a cell's two interfaces", "chemical_potentials_against_the_elements_eV": {"Cd": -0.56, "Zn": -0.56, "Te": -0.56, "Pt": 0.0}, "cells": [{"contact_face": "(110)", "contact_strains_percent": [-0.9, -1.8], "area_angstrom2": 85.5, "formula": "Cd18Pt69Te37Zn20", "electron_barrier_eV": 0.55, "hole_barrier_eV": 0.93, "interface_energy_J_per_m2": 0.43, "rough_electron_barriers_at_the_semiconductors_upper_and_lower_faces_from_the_field_in_its_middle_eV": [0.48, 0.62], "k_mesh": [4, 2, 1], "largest_force_eV_per_angstrom": 0.059, "relaxation_settled": true, "thickest_mixed_layer_angstrom": 1.9, "contact_atoms": 69, "contact_atoms_over_3.6_angstrom_from_the_semiconductors": 36, "structure_from_the_learned_potential": {"lattice_angstrom": [[4.468, 6.376, 0.0], [-8.936, 6.376, 0.0], [1.088, 2.427, 39.693]], "species": ["Pt", "Pt", "Pt", "Pt", "Pt", "Pt", "Pt", "Pt", "Pt", "Pt", "Pt", "Pt", "Pt", "Pt", "Pt", "Pt", "Zn", "Pt", "Pt", "Zn", "Pt", "Pt", "Pt", "Pt", "Zn", "Zn", "Te", "Pt", "Te", "Pt", "Te", "Te", "Cd", "Te", "Te", "Cd", "Cd", "Zn", "Te", "Zn", "Te", "Zn", "Te", "Te", "Cd", "Te", "Cd", "Te", "Cd", "Zn", "Te", "Zn", "Te", "Zn", "Te", "Te", "Cd", "Te", "Cd", "Te", "Cd", "Zn", "Te", "Zn", "Te", "Zn", "Te", "Te", "Cd", "Te", "Cd", "Te", "Cd", "Zn", "Te", "Zn", "Te", "Zn", "Te", "Te", "Cd", "Te", "Cd", "Te", "Cd", "Zn", "Zn", "Zn", "Te", "Te", "Te", "Te", "Te", "Te", "Cd", "Zn", "Cd", "Cd", "Pt", "Pt", "Pt", "Pt", "Pt", "Te", "Pt", "Pt", "Pt", "Pt", "Pt", "Pt", "Pt", "Pt", "Pt", "Pt", "Pt", "Pt", "Pt", "Pt", "Pt", "Pt", "Pt", "Pt", "Pt", "Pt", "Pt", "Pt", "Pt", "Pt", "Pt", "Pt", "Pt", "Pt", "Pt", "Pt", "Pt", "Pt", "Pt", "Pt", "Pt", "Pt", "Pt", "Pt", "Pt", "Pt"], "cartesian_positions_angstrom": [[0.72, 3.142, -16.624], [2.956, 6.348, -16.611], [-1.501, 9.551, -16.544], [-3.757, 6.351, -16.535], [-5.974, 7.925, -16.545], [-1.513, 4.762, -16.552], [0.71, 7.943, -16.535], [-3.73, 11.128, -16.517], [-3.762, 3.981, -15.136], [-1.52, 7.17, -15.108], [0.723, 5.541, -15.143], [-1.506, 2.339, -15.162], [-5.973, 10.341, -15.151], [-3.758, 8.809, -15.09], [-8.197, 7.087, -15.096], [-6.014, 5.532, -14.935], [-6.062, 7.966, -13.93], [0.786, 3.098, -13.736], [-1.621, 9.505, -13.532], [-3.702, 11.148, -13.695], [3.021, 6.27, -13.708], [-3.779, 6.503, -13.611], [-1.511, 4.703, -13.574], [0.775, 7.924, -13.491], [-3.793, 4.009, -12.594], [0.93, 5.367, -12.489], [-1.265, 2.161, -12.393], [-5.81, 10.278, -12.379], [-1.504, 7.136, -12.37], [-5.866, 5.402, -12.144], [-4.988, 7.831, -11.496], [-4.349, 11.552, -10.36], [-2.411, 9.455, -10.541], [0.115, 5.062, -9.865], [-4.538, 4.666, -9.833], [-2.047, 3.331, -9.797], [2.339, 3.425, -9.714], [-4.412, 6.416, -7.764], [-2.292, 7.966, -7.961], [-8.955, 6.31, -7.848], [-6.706, 7.784, -7.808], [-0.089, 6.52, -7.691], [2.252, 7.812, -7.786], [-4.468, 4.912, -5.585], [-2.234, 9.564, -5.585], [-4.468, 11.288, -5.585], [2.234, 3.188, -5.585], [0.0, 4.912, -5.585], [-2.234, 3.188, -5.585], [-4.468, 6.376, -3.351], [-2.234, 7.841, -3.351], [-8.936, 6.376, -3.351], [-6.702, 7.841, -3.351], [0.0, 6.376, -3.351], [2.234, 7.841, -3.351], [-4.468, 4.912, -1.117], [-2.234, 9.564, -1.117], [-4.468, 11.288, -1.117], [2.234, 3.188, -1.117], [0.0, 4.912, -1.117], [-2.234, 3.188, -1.117], [-4.468, 6.376, 1.117], [-2.234, 7.841, 1.117], [-8.936, 6.376, 1.117], [-6.702, 7.841, 1.117], [0.0, 6.376, 1.117], [2.234, 7.841, 1.117], [-4.468, 4.912, 3.351], [-2.234, 9.564, 3.351], [-4.468, 11.288, 3.351], [2.234, 3.188, 3.351], [0.0, 4.912, 3.351], [-2.234, 3.188, 3.351], [-4.468, 6.376, 5.585], [-2.234, 7.841, 5.585], [-8.936, 6.376, 5.585], [-6.702, 7.841, 5.585], [0.0, 6.376, 5.585], [2.234, 7.841, 5.585], [-4.444, 4.859, 7.765], [-2.281, 9.586, 7.809], [-4.506, 11.291, 7.791], [2.276, 3.08, 7.925], [0.007, 4.807, 7.751], [-2.231, 3.102, 7.899], [-4.43, 6.812, 9.473], [-0.1, 6.716, 9.484], [-8.788, 6.324, 10.013], [2.217, 7.736, 10.206], [-6.635, 7.901, 10.273], [-2.228, 8.028, 10.16], [-3.594, 11.21, 12.215], [-1.536, 5.603, 12.732], [0.822, 3.964, 12.719], [-2.976, 1.822, 12.962], [-0.723, 0.154, 13.335], [-7.112, 7.292, 14.143], [-2.651, 8.788, 14.273], [-0.406, 2.437, 14.392], [-2.583, 4.046, 14.479], [-0.503, 7.132, 14.482], [1.74, 5.582, 14.464], [-4.845, 10.411, 14.48], [-4.812, 5.483, 14.537], [-4.934, 7.956, 15.731], [-4.89, 3.155, 15.824], [-2.655, 1.605, 15.86], [-7.078, 4.838, 15.867], [1.843, 3.194, 15.887], [-0.395, 0.049, 15.901], [-2.699, 6.416, 15.95], [-0.421, 4.782, 16.017], [-4.876, 10.366, 17.27], [-0.413, 2.383, 17.342], [-2.656, 8.779, 17.331], [-0.43, 7.209, 17.357], [-7.118, 7.211, 17.328], [1.808, 5.61, 17.37], [-2.661, 3.959, 17.386], [-4.91, 5.59, 17.394], [-7.14, 4.781, 18.786], [-4.885, 7.998, 18.768], [-0.408, 0.011, 18.791], [1.821, 3.19, 18.793], [-2.655, 1.6, 18.81], [-0.429, 4.779, 18.833], [-4.904, 3.19, 18.804], [-2.666, 6.393, 18.817], [-4.886, 10.358, 20.216], [-7.103, 7.179, 20.255], [1.823, 5.583, 20.22], [-0.416, 2.378, 20.245], [-0.432, 7.189, 20.254], [-2.676, 3.99, 20.247], [-2.671, 8.778, 20.265], [-4.902, 5.596, 20.242], [1.829, 3.182, 21.678], [-0.414, -0.005, 21.685], [-0.43, 4.782, 21.672], [-2.67, 1.604, 21.678], [-2.66, 6.383, 21.691], [-4.896, 3.206, 21.707], [-4.885, 7.975, 21.746], [-7.124, 4.788, 21.701]]}, "structure_relaxed_in_r2scan": {"lattice_angstrom": [[4.468, 6.376, 0.0], [-8.936, 6.376, 0.0], [1.071, 2.436, 39.661]], "species": ["Pt", "Pt", "Pt", "Pt", "Pt", "Pt", "Pt", "Pt", "Pt", "Pt", "Pt", "Pt", "Pt", "Pt", "Pt", "Pt", "Zn", "Pt", "Pt", "Zn", "Pt", "Pt", "Pt", "Pt", "Zn", "Zn", "Te", "Pt", "Te", "Pt", "Te", "Te", "Cd", "Te", "Te", "Cd", "Cd", "Zn", "Te", "Zn", "Te", "Zn", "Te", "Te", "Cd", "Te", "Cd", "Te", "Cd", "Zn", "Te", "Zn", "Te", "Zn", "Te", "Te", "Cd", "Te", "Cd", "Te", "Cd", "Zn", "Te", "Zn", "Te", "Zn", "Te", "Te", "Cd", "Te", "Cd", "Te", "Cd", "Zn", "Te", "Zn", "Te", "Zn", "Te", "Te", "Cd", "Te", "Cd", "Te", "Cd", "Zn", "Zn", "Zn", "Te", "Te", "Te", "Te", "Te", "Te", "Cd", "Zn", "Cd", "Cd", "Pt", "Pt", "Pt", "Pt", "Pt", "Te", "Pt", "Pt", "Pt", "Pt", "Pt", "Pt", "Pt", "Pt", "Pt", "Pt", "Pt", "Pt", "Pt", "Pt", "Pt", "Pt", "Pt", "Pt", "Pt", "Pt", "Pt", "Pt", "Pt", "Pt", "Pt", "Pt", "Pt", "Pt", "Pt", "Pt", "Pt", "Pt", "Pt", "Pt", "Pt", "Pt", "Pt", "Pt", "Pt", "Pt"], "cartesian_positions_angstrom": [[0.726, 3.14, -16.61], [2.973, 6.346, -16.612], [-1.488, 9.556, -16.558], [-3.747, 6.348, -16.532], [-5.96, 7.923, -16.548], [-1.5, 4.759, -16.572], [0.733, 7.927, -16.565], [-3.717, 11.142, -16.524], [-3.746, 3.958, -15.191], [-1.488, 7.17, -15.163], [0.733, 5.545, -15.173], [-1.508, 2.339, -15.174], [-5.941, 10.331, -15.144], [-3.73, 8.801, -15.129], [-8.192, 7.099, -15.105], [-5.986, 5.54, -14.903], [-6.053, 7.982, -13.936], [0.759, 3.111, -13.769], [-1.613, 9.479, -13.547], [-3.694, 11.13, -13.74], [3.037, 6.254, -13.719], [-3.743, 6.556, -13.614], [-1.515, 4.732, -13.602], [0.787, 7.917, -13.518], [-3.781, 4.025, -12.65], [0.927, 5.357, -12.498], [-1.268, 2.145, -12.388], [-5.82, 10.258, -12.355], [-1.487, 7.148, -12.343], [-5.817, 5.357, -12.082], [-4.956, 7.809, -11.484], [-4.383, 11.587, -10.35], [-2.482, 9.494, -10.613], [0.115, 5.057, -9.84], [-4.588, 4.613, -9.752], [-2.074, 3.353, -9.812], [2.324, 3.396, -9.743], [-4.413, 6.425, -7.779], [-2.298, 7.978, -7.954], [-8.988, 6.296, -7.866], [-6.72, 7.784, -7.797], [-0.103, 6.539, -7.686], [2.242, 7.828, -7.777], [-4.468, 4.912, -5.585], [-2.234, 9.564, -5.585], [-4.468, 11.288, -5.585], [2.234, 3.188, -5.585], [0.0, 4.912, -5.585], [-2.234, 3.188, -5.585], [-4.468, 6.376, -3.351], [-2.234, 7.841, -3.351], [-8.936, 6.376, -3.351], [-6.702, 7.841, -3.351], [0.0, 6.376, -3.351], [2.234, 7.841, -3.351], [-4.468, 4.912, -1.117], [-2.234, 9.564, -1.117], [-4.468, 11.288, -1.117], [2.234, 3.188, -1.117], [0.0, 4.912, -1.117], [-2.234, 3.188, -1.117], [-4.468, 6.376, 1.117], [-2.234, 7.841, 1.117], [-8.936, 6.376, 1.117], [-6.702, 7.841, 1.117], [0.0, 6.376, 1.117], [2.234, 7.841, 1.117], [-4.468, 4.912, 3.351], [-2.234, 9.564, 3.351], [-4.468, 11.288, 3.351], [2.234, 3.188, 3.351], [0.0, 4.912, 3.351], [-2.234, 3.188, 3.351], [-4.468, 6.376, 5.585], [-2.234, 7.841, 5.585], [-8.936, 6.376, 5.585], [-6.702, 7.841, 5.585], [0.0, 6.376, 5.585], [2.234, 7.841, 5.585], [-4.451, 4.858, 7.758], [-2.296, 9.594, 7.816], [-4.512, 11.302, 7.793], [2.276, 3.079, 7.937], [-0.0, 4.804, 7.745], [-2.24, 3.093, 7.919], [-4.439, 6.816, 9.467], [-0.116, 6.712, 9.489], [-8.821, 6.32, 10.053], [2.197, 7.742, 10.201], [-6.643, 7.898, 10.257], [-2.244, 8.037, 10.145], [-3.571, 11.22, 12.198], [-1.5, 5.57, 12.685], [0.83, 3.969, 12.702], [-2.952, 1.82, 13.003], [-0.699, 0.15, 13.368], [-7.121, 7.302, 14.224], [-2.653, 8.777, 14.305], [-0.399, 2.45, 14.4], [-2.552, 4.064, 14.496], [-0.49, 7.096, 14.483], [1.75, 5.566, 14.48], [-4.847, 10.414, 14.452], [-4.818, 5.473, 14.598], [-4.917, 7.957, 15.735], [-4.902, 3.139, 15.856], [-2.638, 1.594, 15.876], [-7.102, 4.829, 15.881], [1.852, 3.201, 15.915], [-0.396, 0.034, 15.944], [-2.667, 6.425, 15.973], [-0.406, 4.773, 16.044], [-4.869, 10.364, 17.3], [-0.413, 2.389, 17.368], [-2.657, 8.776, 17.353], [-0.415, 7.199, 17.356], [-7.113, 7.211, 17.335], [1.816, 5.589, 17.394], [-2.656, 3.96, 17.389], [-4.902, 5.584, 17.39], [-7.143, 4.787, 18.789], [-4.885, 7.996, 18.762], [-0.409, 0.005, 18.805], [1.819, 3.188, 18.8], [-2.654, 1.584, 18.795], [-0.417, 4.784, 18.834], [-4.897, 3.186, 18.8], [-2.66, 6.39, 18.817], [-4.891, 10.354, 20.221], [-7.102, 7.185, 20.237], [1.822, 5.591, 20.232], [-0.422, 2.371, 20.237], [-0.437, 7.188, 20.223], [-2.667, 3.985, 20.203], [-2.67, 8.78, 20.25], [-4.899, 5.597, 20.223], [1.82, 3.195, 21.659], [-0.42, 0.0, 21.67], [-0.445, 4.79, 21.636], [-2.678, 1.606, 21.659], [-2.663, 6.388, 21.66], [-4.891, 3.207, 21.656], [-4.89, 7.978, 21.723], [-7.118, 4.793, 21.674]]}}, {"contact_face": "(100)", "contact_strains_percent": [1.4, -3.5], "area_angstrom2": 114.0, "formula": "Cd24Pt105Te51Zn28", "electron_barrier_eV": 0.81, "hole_barrier_eV": 0.66, "interface_energy_J_per_m2": 0.37, "rough_electron_barriers_at_the_semiconductors_upper_and_lower_faces_from_the_field_in_its_middle_eV": [1.08, 0.54], "depth_of_the_deepest_atom_whose_bonding_differs_from_the_bulks_angstrom": 4.3, "k_mesh": [4, 2, 1], "largest_force_eV_per_angstrom": 0.039, "relaxation_settled": true, "thickest_mixed_layer_angstrom": 0.0, "contact_atoms": 105, "contact_atoms_over_3.6_angstrom_from_the_semiconductors": 75, "structure_from_the_learned_potential": {"lattice_angstrom": [[-8.936, 0.0, 0.0], [-4.468, -12.753, 0.0], [1.59, 0.831, 42.528]], "species": ["Pt", "Pt", "Pt", "Pt", "Pt", "Pt", "Pt", "Pt", "Pt", "Pt", "Pt", "Pt", "Pt", "Pt", "Pt", "Pt", "Pt", "Pt", "Pt", "Pt", "Pt", "Pt", "Pt", "Pt", "Pt", "Pt", "Pt", "Pt", "Pt", "Pt", "Zn", "Zn", "Te", "Te", "Te", "Zn", "Zn", "Te", "Cd", "Te", "Te", "Te", "Te", "Cd", "Cd", "Cd", "Zn", "Te", "Zn", "Te", "Zn", "Te", "Zn", "Te", "Te", "Cd", "Te", "Cd", "Te", "Cd", "Te", "Cd", "Zn", "Te", "Zn", "Te", "Zn", "Te", "Zn", "Te", "Te", "Cd", "Te", "Cd", "Te", "Cd", "Te", "Cd", "Zn", "Te", "Zn", "Te", "Zn", "Te", "Zn", "Te", "Te", "Cd", "Te", "Cd", "Te", "Cd", "Te", "Cd", "Zn", "Te", "Zn", "Te", "Zn", "Te", "Zn", "Te", "Te", "Cd", "Te", "Cd", "Te", "Cd", "Te", "Cd", "Te", "Zn", "Zn", "Zn", "Zn", "Te", "Te", "Te", "Cd", "Cd", "Te", "Te", "Te", "Te", "Cd", "Cd", "Zn", "Zn", "Te", "Zn", "Te", "Te", "Zn", "Pt", "Pt", "Pt", "Pt", "Pt", "Pt", "Pt", "Pt", "Pt", "Pt", "Pt", "Pt", "Pt", "Pt", "Pt", "Pt", "Pt", "Pt", "Pt", "Pt", "Pt", "Pt", "Pt", "Pt", "Pt", "Pt", "Pt", "Pt", "Pt", "Pt", "Pt", "Pt", "Pt", "Pt", "Pt", "Pt", "Pt", "Pt", "Pt", "Pt", "Pt", "Pt", "Pt", "Pt", "Pt", "Pt", "Pt", "Pt", "Pt", "Pt", "Pt", "Pt", "Pt", "Pt", "Pt", "Pt", "Pt", "Pt", "Pt", "Pt", "Pt", "Pt", "Pt", "Pt", "Pt", "Pt", "Pt", "Pt", "Pt", "Pt", "Pt", "Pt", "Pt", "Pt", "Pt"], "cartesian_positions_angstrom": [[-11.492, -7.798, -16.334], [-6.174, -6.091, -16.326], [-4.375, -2.691, -16.269], [-9.726, -4.396, -16.279], [-4.353, -11.191, -16.249], [-3.472, -5.227, -16.306], [-7.925, -9.495, -16.273], [-5.228, -8.631, -16.288], [-7.058, -3.529, -16.234], [-8.855, -6.953, -16.27], [-7.08, -12.044, -16.202], [-10.575, -10.373, -16.224], [-5.296, -0.168, -16.172], [-1.648, -1.845, -16.172], [-7.97, -0.966, -16.138], [-4.367, -6.93, -14.311], [-6.061, -10.221, -14.271], [-3.52, -1.078, -14.244], [-8.032, -5.308, -14.27], [-3.486, -9.43, -14.254], [-9.629, -8.641, -14.261], [-7.014, -7.754, -14.227], [-5.226, -4.39, -14.234], [-2.536, -3.559, -14.206], [-10.595, -6.158, -14.205], [-6.219, -1.854, -14.102], [-0.874, -0.113, -14.083], [-11.561, -12.043, -14.072], [-8.926, -2.695, -14.036], [-8.767, -11.25, -13.977], [-5.236, -8.459, -12.543], [-8.777, -7.001, -12.518], [-7.05, -3.775, -12.507], [-3.399, -5.307, -12.498], [-10.715, -10.171, -12.489], [-5.175, -0.379, -12.407], [-8.072, -0.808, -12.387], [-6.811, -11.515, -12.222], [-2.006, -2.027, -12.028], [-4.364, -1.396, -10.129], [-4.577, -7.863, -10.005], [-8.867, -7.67, -9.97], [-8.921, -1.431, -9.992], [-6.796, -9.593, -9.914], [-11.152, -9.27, -9.666], [-6.597, -2.986, -9.619], [-9.106, -6.206, -7.687], [-11.127, -11.32, -7.814], [-4.334, -6.236, -7.706], [-6.711, -11.33, -7.768], [-4.432, -0.06, -7.824], [-6.699, -4.978, -7.753], [-8.928, 0.029, -7.774], [-2.262, -4.687, -8.03], [-8.936, -7.841, -5.585], [-11.169, -9.564, -5.585], [-4.468, -7.841, -5.585], [-6.702, -9.564, -5.585], [-4.468, -1.464, -5.585], [-6.702, -3.188, -5.585], [-8.936, -1.464, -5.585], [-2.234, -3.188, -5.585], [-8.936, -6.376, -3.351], [-11.169, -11.288, -3.351], [-4.468, -6.376, -3.351], [-6.702, -11.288, -3.351], [-4.468, 0.0, -3.351], [-6.702, -4.912, -3.351], [-8.936, 0.0, -3.351], [-2.234, -4.912, -3.351], [-8.936, -7.841, -1.117], [-11.169, -9.564, -1.117], [-4.468, -7.841, -1.117], [-6.702, -9.564, -1.117], [-4.468, -1.464, -1.117], [-6.702, -3.188, -1.117], [-8.936, -1.464, -1.117], [-2.234, -3.188, -1.117], [-8.936, -6.376, 1.117], [-11.169, -11.288, 1.117], [-4.468, -6.376, 1.117], [-6.702, -11.288, 1.117], [-4.468, 0.0, 1.117], [-6.702, -4.912, 1.117], [-8.936, 0.0, 1.117], [-2.234, -4.912, 1.117], [-8.936, -7.841, 3.351], [-11.169, -9.564, 3.351], [-4.468, -7.841, 3.351], [-6.702, -9.564, 3.351], [-4.468, -1.464, 3.351], [-6.702, -3.188, 3.351], [-8.936, -1.464, 3.351], [-2.234, -3.188, 3.351], [-8.936, -6.376, 5.585], [-11.169, -11.288, 5.585], [-4.468, -6.376, 5.585], [-6.702, -11.288, 5.585], [-4.468, 0.0, 5.585], [-6.702, -4.912, 5.585], [-8.936, 0.0, 5.585], [-2.234, -4.912, 5.585], [-8.872, -7.824, 7.805], [-11.142, -9.469, 7.743], [-4.494, -7.831, 7.788], [-6.676, -9.659, 7.922], [-4.481, -1.511, 7.779], [-6.731, -3.28, 7.931], [-8.948, -1.493, 7.789], [-2.234, -3.205, 7.811], [-11.156, -11.437, 9.774], [-8.773, -12.642, 9.86], [-4.661, -6.257, 9.932], [-8.837, -6.265, 9.98], [-4.566, -12.751, 10.013], [-2.28, -4.947, 10.059], [-6.657, -11.162, 10.296], [-6.73, -4.738, 10.33], [-11.295, -9.467, 11.613], [-2.041, -2.738, 11.744], [-4.704, -8.023, 12.015], [-8.474, -1.604, 12.097], [-9.029, -7.951, 12.1], [-4.217, -1.042, 12.317], [-6.802, -9.35, 13.6], [-5.725, -2.476, 14.168], [-9.953, -7.119, 14.377], [-3.839, -7.638, 14.393], [-7.043, -5.957, 14.412], [-8.085, -12.271, 14.439], [-2.004, -4.152, 14.471], [-11.664, -10.613, 14.474], [-9.079, -0.96, 14.505], [-4.684, -9.53, 15.974], [-7.242, -10.407, 15.988], [-9.016, -5.248, 16.022], [-2.803, -6.096, 16.035], [-8.12, -7.873, 16.025], [-10.863, -8.688, 16.076], [-9.839, -11.242, 16.159], [-6.332, -4.29, 16.2], [-1.929, -0.186, 16.213], [-3.762, -3.515, 16.233], [-5.442, -6.935, 16.195], [-0.95, -2.651, 16.26], [-12.717, -12.096, 16.267], [-7.273, -1.81, 16.286], [-4.586, -1.01, 16.314], [-6.355, -8.687, 18.109], [-9.018, -9.477, 18.119], [-3.701, -7.804, 18.127], [-9.972, -6.99, 18.123], [-1.88, -4.437, 18.203], [-7.314, -6.119, 18.159], [-8.144, -12.016, 18.216], [-5.482, -11.204, 18.22], [-11.724, -10.339, 18.211], [-9.048, -0.999, 18.279], [-5.469, -2.722, 18.276], [-8.163, -3.563, 18.257], [-4.572, -5.264, 18.23], [-6.357, -0.137, 18.282], [-2.782, -1.851, 18.292], [-9.071, -5.278, 20.194], [-6.388, -4.419, 20.231], [-3.686, -3.56, 20.254], [-0.995, -2.707, 20.267], [-10.834, -8.661, 20.185], [-8.169, -7.824, 20.16], [-5.499, -6.974, 20.173], [-2.808, -6.123, 20.188], [-12.592, -12.042, 20.272], [-9.915, -11.189, 20.232], [-7.245, -10.351, 20.197], [-4.579, -9.508, 20.193], [-7.243, -1.845, 20.294], [-4.559, -0.988, 20.287], [-1.878, -0.146, 20.28], [-7.28, -6.127, 22.186], [-4.596, -5.266, 22.22], [-1.903, -4.415, 22.222], [-8.149, -3.561, 22.25], [-9.027, -9.513, 22.221], [-6.362, -8.667, 22.208], [-3.698, -7.82, 22.198], [-9.957, -6.976, 22.199], [-6.336, -0.14, 22.296], [-8.131, -12.043, 22.282], [-5.455, -11.209, 22.263], [-11.703, -10.344, 22.252], [-5.461, -2.699, 22.27], [-2.765, -1.846, 22.272], [-9.013, -0.992, 22.298], [-5.471, -6.967, 24.204], [-2.793, -6.112, 24.205], [-9.044, -5.274, 24.203], [-6.371, -4.413, 24.237], [-7.245, -10.369, 24.286], [-4.575, -9.519, 24.259], [-10.814, -8.666, 24.228], [-8.132, -7.824, 24.219], [-4.572, -0.999, 24.298], [-1.87, -0.152, 24.3], [-12.595, -12.049, 24.306], [-9.914, -11.207, 24.31], [-3.677, -3.548, 24.244], [-0.968, -2.701, 24.263], [-7.235, -1.842, 24.302]]}, "structure_relaxed_in_r2scan": {"lattice_angstrom": [[-8.936, 0.0, 0.0], [-4.468, -12.753, 0.0], [1.59, 0.83, 42.491]], "species": ["Pt", "Pt", "Pt", "Pt", "Pt", "Pt", "Pt", "Pt", "Pt", "Pt", "Pt", "Pt", "Pt", "Pt", "Pt", "Pt", "Pt", "Pt", "Pt", "Pt", "Pt", "Pt", "Pt", "Pt", "Pt", "Pt", "Pt", "Pt", "Pt", "Pt", "Zn", "Zn", "Te", "Te", "Te", "Zn", "Zn", "Te", "Cd", "Te", "Te", "Te", "Te", "Cd", "Cd", "Cd", "Zn", "Te", "Zn", "Te", "Zn", "Te", "Zn", "Te", "Te", "Cd", "Te", "Cd", "Te", "Cd", "Te", "Cd", "Zn", "Te", "Zn", "Te", "Zn", "Te", "Zn", "Te", "Te", "Cd", "Te", "Cd", "Te", "Cd", "Te", "Cd", "Zn", "Te", "Zn", "Te", "Zn", "Te", "Zn", "Te", "Te", "Cd", "Te", "Cd", "Te", "Cd", "Te", "Cd", "Zn", "Te", "Zn", "Te", "Zn", "Te", "Zn", "Te", "Te", "Cd", "Te", "Cd", "Te", "Cd", "Te", "Cd", "Te", "Zn", "Zn", "Zn", "Zn", "Te", "Te", "Te", "Cd", "Cd", "Te", "Te", "Te", "Te", "Cd", "Cd", "Zn", "Zn", "Te", "Zn", "Te", "Te", "Zn", "Pt", "Pt", "Pt", "Pt", "Pt", "Pt", "Pt", "Pt", "Pt", "Pt", "Pt", "Pt", "Pt", "Pt", "Pt", "Pt", "Pt", "Pt", "Pt", "Pt", "Pt", "Pt", "Pt", "Pt", "Pt", "Pt", "Pt", "Pt", "Pt", "Pt", "Pt", "Pt", "Pt", "Pt", "Pt", "Pt", "Pt", "Pt", "Pt", "Pt", "Pt", "Pt", "Pt", "Pt", "Pt", "Pt", "Pt", "Pt", "Pt", "Pt", "Pt", "Pt", "Pt", "Pt", "Pt", "Pt", "Pt", "Pt", "Pt", "Pt", "Pt", "Pt", "Pt", "Pt", "Pt", "Pt", "Pt", "Pt", "Pt", "Pt", "Pt", "Pt", "Pt", "Pt", "Pt"], "cartesian_positions_angstrom": [[-11.497, -7.799, -16.336], [-6.186, -6.085, -16.348], [-4.38, -2.69, -16.313], [-9.718, -4.388, -16.307], [-4.353, -11.198, -16.271], [-3.472, -5.224, -16.314], [-7.924, -9.503, -16.27], [-5.237, -8.632, -16.277], [-7.06, -3.515, -16.252], [-8.86, -6.952, -16.259], [-7.071, -12.039, -16.203], [-10.565, -10.38, -16.214], [-5.288, -0.167, -16.19], [-1.638, -1.846, -16.194], [-7.96, -0.956, -16.148], [-4.375, -6.933, -14.325], [-6.053, -10.22, -14.257], [-3.51, -1.072, -14.279], [-8.023, -5.306, -14.272], [-3.499, -9.429, -14.275], [-9.631, -8.636, -14.262], [-7.02, -7.759, -14.216], [-5.227, -4.399, -14.28], [-2.523, -3.544, -14.23], [-10.569, -6.151, -14.222], [-6.185, -1.85, -14.129], [-0.88, -0.118, -14.083], [-11.576, -12.055, -14.102], [-8.91, -2.683, -14.057], [-8.766, -11.244, -13.953], [-5.236, -8.457, -12.53], [-8.771, -7.011, -12.507], [-7.037, -3.754, -12.526], [-3.396, -5.296, -12.54], [-10.733, -10.177, -12.512], [-5.129, -0.423, -12.398], [-8.08, -0.788, -12.374], [-6.814, -11.528, -12.207], [-2.005, -2.031, -12.058], [-4.354, -1.436, -10.099], [-4.574, -7.86, -9.994], [-8.881, -7.664, -9.958], [-8.934, -1.441, -9.979], [-6.805, -9.572, -9.934], [-11.154, -9.269, -9.683], [-6.613, -2.978, -9.613], [-9.111, -6.199, -7.677], [-11.127, -11.313, -7.819], [-4.326, -6.229, -7.686], [-6.714, -11.32, -7.776], [-4.435, -0.054, -7.826], [-6.699, -4.98, -7.755], [-8.929, 0.043, -7.774], [-2.262, -4.684, -8.027], [-8.936, -7.841, -5.585], [-11.169, -9.564, -5.585], [-4.468, -7.841, -5.585], [-6.702, -9.564, -5.585], [-4.468, -1.464, -5.585], [-6.702, -3.188, -5.585], [-8.936, -1.464, -5.585], [-2.234, -3.188, -5.585], [-8.936, -6.376, -3.351], [-11.169, -11.288, -3.351], [-4.468, -6.376, -3.351], [-6.702, -11.288, -3.351], [-4.468, 0.0, -3.351], [-6.702, -4.912, -3.351], [-8.936, 0.0, -3.351], [-2.234, -4.912, -3.351], [-8.936, -7.841, -1.117], [-11.169, -9.564, -1.117], [-4.468, -7.841, -1.117], [-6.702, -9.564, -1.117], [-4.468, -1.464, -1.117], [-6.702, -3.188, -1.117], [-8.936, -1.464, -1.117], [-2.234, -3.188, -1.117], [-8.936, -6.376, 1.117], [-11.169, -11.288, 1.117], [-4.468, -6.376, 1.117], [-6.702, -11.288, 1.117], [-4.468, 0.0, 1.117], [-6.702, -4.912, 1.117], [-8.936, 0.0, 1.117], [-2.234, -4.912, 1.117], [-8.936, -7.841, 3.351], [-11.169, -9.564, 3.351], [-4.468, -7.841, 3.351], [-6.702, -9.564, 3.351], [-4.468, -1.464, 3.351], [-6.702, -3.188, 3.351], [-8.936, -1.464, 3.351], [-2.234, -3.188, 3.351], [-8.936, -6.376, 5.585], [-11.169, -11.288, 5.585], [-4.468, -6.376, 5.585], [-6.702, -11.288, 5.585], [-4.468, 0.0, 5.585], [-6.702, -4.912, 5.585], [-8.936, 0.0, 5.585], [-2.234, -4.912, 5.585], [-8.873, -7.825, 7.804], [-11.142, -9.472, 7.752], [-4.493, -7.834, 7.785], [-6.678, -9.654, 7.916], [-4.48, -1.519, 7.775], [-6.739, -3.276, 7.93], [-8.952, -1.495, 7.788], [-2.234, -3.212, 7.818], [-11.167, -11.444, 9.779], [-8.773, -12.633, 9.84], [-4.659, -6.242, 9.91], [-8.827, -6.259, 9.972], [-4.593, -12.741, 10.006], [-2.276, -4.948, 10.067], [-6.667, -11.15, 10.286], [-6.724, -4.733, 10.321], [-11.305, -9.485, 11.631], [-2.05, -2.727, 11.74], [-4.701, -8.023, 11.997], [-8.499, -1.579, 12.086], [-9.033, -7.973, 12.083], [-4.236, -1.056, 12.307], [-6.787, -9.323, 13.622], [-5.691, -2.472, 14.221], [-9.933, -7.162, 14.387], [-3.858, -7.614, 14.389], [-7.061, -5.964, 14.459], [-8.089, -12.311, 14.449], [-2.018, -4.148, 14.506], [-11.67, -10.596, 14.505], [-9.086, -0.961, 14.507], [-4.692, -9.516, 15.994], [-7.239, -10.411, 15.985], [-9.032, -5.248, 16.069], [-2.799, -6.11, 16.067], [-8.113, -7.876, 16.071], [-10.829, -8.696, 16.127], [-9.824, -11.256, 16.169], [-6.337, -4.284, 16.228], [-1.933, -0.188, 16.236], [-3.775, -3.51, 16.26], [-5.43, -6.926, 16.227], [-0.936, -2.648, 16.283], [-12.738, -12.091, 16.286], [-7.276, -1.798, 16.303], [-4.587, -1.008, 16.36], [-6.351, -8.69, 18.131], [-9.001, -9.478, 18.145], [-3.705, -7.807, 18.142], [-9.973, -7.003, 18.156], [-1.87, -4.448, 18.222], [-7.31, -6.119, 18.202], [-8.134, -12.004, 18.228], [-5.48, -11.19, 18.254], [-11.726, -10.335, 18.232], [-9.05, -0.992, 18.288], [-5.471, -2.726, 18.293], [-8.162, -3.565, 18.297], [-4.561, -5.26, 18.276], [-6.359, -0.127, 18.298], [-2.78, -1.854, 18.311], [-9.085, -5.296, 20.229], [-6.382, -4.424, 20.252], [-3.666, -3.568, 20.265], [-0.98, -2.702, 20.273], [-10.831, -8.655, 20.205], [-8.164, -7.826, 20.19], [-5.498, -6.976, 20.192], [-2.809, -6.136, 20.225], [-12.596, -12.038, 20.278], [-9.915, -11.175, 20.227], [-7.239, -10.339, 20.216], [-4.568, -9.499, 20.221], [-7.242, -1.842, 20.28], [-4.556, -0.982, 20.269], [-1.884, -0.137, 20.272], [-7.29, -6.128, 22.18], [-4.597, -5.274, 22.225], [-1.897, -4.417, 22.221], [-8.145, -3.558, 22.239], [-9.016, -9.51, 22.213], [-6.353, -8.659, 22.217], [-3.699, -7.826, 22.205], [-9.967, -6.986, 22.218], [-6.333, -0.139, 22.254], [-8.133, -12.035, 22.254], [-5.451, -11.208, 22.25], [-11.691, -10.338, 22.245], [-5.464, -2.701, 22.235], [-2.76, -1.84, 22.235], [-9.003, -0.99, 22.277], [-5.483, -6.971, 24.202], [-2.811, -6.125, 24.191], [-9.056, -5.273, 24.184], [-6.378, -4.417, 24.197], [-7.238, -10.37, 24.25], [-4.562, -9.512, 24.239], [-10.794, -8.675, 24.217], [-8.127, -7.824, 24.202], [-4.57, -0.994, 24.226], [-1.871, -0.151, 24.257], [-12.596, -12.05, 24.258], [-9.906, -11.216, 24.262], [-3.676, -3.541, 24.186], [-0.965, -2.694, 24.217], [-7.215, -1.834, 24.261]]}}], "notes_on_the_results": {"notes": ["in 1 of its 2 cells the two crystals have mixed, so the interface isn't abrupt: the barrier there is that of the mixed layer found, and not of the contact's own crystal and face, and the interface energy includes the heat of that reaction, as far as this thin cell and short search let it go", "the search could add or remove atoms at the chemical potentials given, as if from a reservoir, and the interface energy includes what that gained; had the two crystals been their only source, with pure elements left over or the alloy's proportions shifted, the same cells would give 0.44 J/m², or less if those elements reacted in turn"]}, "run_times": ["structure search with the learned potential PET-MAD, 3 runs (144 to 208 atoms): 694 to 882 s each on 16 vCPUs (AMD EPYC).", "r²SCAN relaxation in our DFT code (144 atoms): 398 s on 16 vCPUs (Intel Xeon).", "r²SCAN single point in our DFT code (144 atoms): 673 s on 16 vCPUs (AMD EPYC).", "r²SCAN relaxation in our DFT code (208 atoms): 624 s on 60 vCPUs (AMD EPYC).", "r²SCAN single point in our DFT code (208 atoms): 336 s on 60 vCPUs (AMD EPYC)."]}